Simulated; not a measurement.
{"material": "amorphous SiO₂/largely crystalline HfO₂ with an oxide layer of 50% Ra and 50% Zr", "family": "dipole layers between amorphous silica and largely crystalline hafnia", "design": {"dopant": "Zr", "codopant": "Ra", "share": 50}, "added_cations_1e14_per_cm2": {"Ra": 3.63, "Zr": 3.63}, "method": "Learned potentials made this structure. NEP89 quenched the two films, and PET-MAD relaxed them, and then, with every mass set to 25 u, melted the middle of the stack at 5000 K, held it at 3200 K for 4.5 ps, cooled it to 1400 K in 9 ps and then to 100 K, and relaxed it. r²SCAN at 500 eV (PAW, Γ point, dipole correction) then relaxed it for up to 12 steps, towards 0.12 eV/Å. Atoms tagged 0 stayed where the potentials put them, and those tagged 2 moved as one body. The undoped stacks' and crystalline oxides' values were calculated beforehand in the DFT code, with the same PAW files. A threshold shift is the vacuum step of a blank, which is the same stack with a layer of HfO₂, less this stack's.", "check_against_measurements": "This method missed its check: for six elements, differences between mean shifts were 0.32 V off, where 0.25 was allowed and predicting no change gives 0.44. That supports a large change's direction, and not its size. The other quantities are unchecked. No measured shift was compared for Ra. No measured shift was compared for Zr.", "limits": "There is no silicon channel, gate metal or fixed charge, and the layer was put at the interface by hand. The potentials have no explicit long-range electrostatics. PET-MAD's energies favour large dipoles more than r²SCAN's do, so it probably exaggerates differences between layers. The slab's free faces can set its gap. The melt's height is fixed by an assumed volume for each oxide, which the added thickness mostly repeats.", "note": "This is one small glass. Its step scatters from glass to glass by 0.6 to 1.2 V, depending on the layer, so only the mean of many is a prediction. A state's shares are as the DFT code divides it among the atoms, and another division would give other shares.", "zero_of_the_shifts": "The blank only adds HfO₂ to HfO₂, which should shift nothing, yet its vacuum step lies 0.26 ± 0.05 V from that of the stack with no layer, for an unknown cause. So the zero of these shifts is unsure by about that much, and those from the blank were mostly more negative than the measured ones.", "threshold_shift_of_all_cells_V": {"mean": -0.737, "standard_error": 0.071, "cells": 128, "mean_from_the_stack_with_no_layer": -0.472}, "r2SCAN": {"vacuum_step_hafnia_less_silica_eV": -2.0, "slab_gap_eV": 4.175, "highest_filled_state_shares": {"O": 0.96, "Si": 0.01, "Hf": 0.01, "Ra": 0.0, "Zr": 0.02}, "lowest_empty_state_shares": {"O": 0.53, "Si": 0.0, "Hf": 0.3, "Ra": 0.16, "Zr": 0.01}, "threshold_shift_V": 0.356, "largest_force_left_eV_per_angstrom": 0.095, "dopants": {"Ra": {"effective_coordination_number": 5.56, "oxygen_bond_angstrom": 2.812, "share_of_its_oxygens_on_Si": 0.2, "share_of_its_oxygens_on_Hf": 0.85}, "Zr": {"effective_coordination_number": 4.71, "oxygen_bond_angstrom": 2.05, "share_of_its_oxygens_on_Si": 0.39, "share_of_its_oxygens_on_Hf": 0.5}}, "Si_O_Si_bridges": 44, "oxygens_on_one_Si": 9, "O_O_bonds": 0}, "structure_from_the_learned_potentials": {"cell_angstrom": [10.5, 10.5, 30.0], "elements": "O Si Si O O Si Si O O Si O O Si O O O O O Si O O O O O O O O O Si O O Si O O O Si Si O O O Si O O O Si O O Si O O Si Si Si O Si O O O O Si O O Si Si Si O Si Si O O O O O O Hf O Hf Hf O O O O Hf Hf O Hf O O O O O O Hf Hf O O Hf Hf O O Hf O O Hf Hf O O O O Hf Hf O O Hf O O Hf O O O O O Hf O O Hf O Hf O Hf O O O O Hf O O O Hf O O O O Hf Ra O Zr O O Zr O O O O O Ra O Ra O O Ra O Zr Zr", "tags": "01110100000101101000111101010101000000001111011110100011100101011101100111221122212122111222121122112212222111121121112212121211122222121122112111111111111111111111", "positions_angstrom": [[0.079, 10.281, 7.821], [8.498, 3.139, 11.721], [7.984, 5.852, 10.836], [0.835, 3.41, 9.951], [1.404, 2.57, 7.617], [7.086, 3.539, 9.199], [5.028, 10.358, 7.185], [2.867, 2.865, 5.507], [10.083, 4.404, 7.84], [9.795, 4.608, 6.229], [2.537, 8.238, 8.589], [8.133, 2.755, 10.169], [1.362, 2.436, 5.995], [8.796, 9.092, 12.24], [6.247, 8.906, 18.069], [9.0, 10.304, 5.662], [1.756, 6.721, 10.452], [5.268, 10.115, 8.764], [1.043, 3.939, 8.417], [8.203, 4.44, 5.878], [8.5, 9.419, 9.627], [5.129, 7.694, 13.164], [3.986, 4.107, 15.003], [2.968, 0.324, 9.57], [4.459, 1.349, 6.881], [1.617, 1.338, 11.584], [0.972, 0.906, 5.605], [5.89, 5.251, 14.061], [0.024, 10.211, 6.183], [3.399, 2.836, 10.745], [4.045, 9.175, 6.652], [6.176, 2.082, 13.656], [6.815, 3.069, 7.661], [0.403, 8.743, 5.662], [2.076, 5.134, 8.022], [9.358, 0.05, 8.873], [3.682, 5.298, 8.244], [0.218, 3.483, 5.468], [10.279, 6.094, 5.779], [7.656, 1.917, 5.542], [6.382, 6.681, 13.322], [5.603, 6.474, 16.483], [8.689, 4.735, 11.765], [6.262, 0.458, 13.508], [0.621, 7.326, 6.402], [4.009, 5.281, 9.794], [7.448, 2.677, 12.845], [4.249, 9.854, 10.013], [4.319, 8.349, 10.518], [2.228, 7.192, 6.191], [3.071, 1.264, 10.91], [4.264, 2.882, 6.353], [7.805, 0.562, 6.407], [8.265, 0.832, 7.952], [0.387, 2.074, 10.814], [5.702, 3.153, 9.915], [7.382, 5.136, 9.482], [6.435, 10.212, 6.403], [4.238, 3.925, 7.61], [4.528, 3.957, 10.599], [4.31, 6.599, 7.49], [0.341, 8.793, 10.297], [3.308, 7.849, 7.2], [4.45, 4.469, 13.411], [1.156, 7.741, 9.328], [10.091, 1.011, 9.934], [7.058, 3.302, 6.09], [9.284, 8.582, 10.784], [9.033, 7.006, 10.488], [5.545, 3.432, 5.473], [0.199, 7.421, 7.987], [9.926, 2.489, 12.05], [9.685, 0.266, 20.907], [7.135, 3.723, 20.14], [4.251, 3.746, 23.006], [0.369, 3.749, 24.48], [5.845, 8.946, 20.108], [3.308, 0.455, 19.205], [5.666, 5.501, 22.523], [3.137, 5.496, 22.718], [2.811, 0.245, 24.528], [8.746, 9.912, 15.345], [6.914, 1.995, 24.106], [0.362, 5.706, 20.389], [8.388, 5.496, 22.718], [6.915, 8.995, 24.106], [4.623, 3.731, 20.927], [1.64, 2.727, 15.965], [9.601, 7.222, 20.89], [8.06, 7.245, 24.53], [5.62, 3.749, 24.478], [5.664, 1.999, 22.521], [5.766, 4.514, 16.177], [1.666, 8.994, 24.108], [3.964, 8.957, 18.96], [3.035, 7.019, 17.39], [1.665, 5.495, 24.109], [4.252, 7.246, 23.007], [2.145, 5.076, 19.54], [4.749, 5.494, 19.007], [1.665, 1.995, 24.106], [0.37, 0.249, 24.479], [6.978, 7.209, 20.022], [9.502, 3.746, 23.006], [9.502, 7.248, 23.006], [0.369, 7.251, 24.482], [0.415, 2.0, 22.523], [4.822, 2.817, 13.127], [1.45, 7.513, 20.126], [3.42, 2.186, 15.782], [6.016, 5.575, 20.51], [3.138, 8.995, 22.718], [7.464, 4.202, 17.295], [0.345, 1.792, 20.294], [8.061, 0.245, 24.529], [4.338, 3.582, 17.269], [3.661, 3.696, 19.164], [4.517, 0.237, 20.884], [2.81, 7.243, 24.531], [3.137, 1.998, 22.717], [9.827, 5.425, 18.663], [8.387, 8.997, 22.718], [4.694, 8.242, 16.773], [2.811, 3.745, 24.532], [6.969, 0.188, 20.048], [9.501, 0.247, 23.005], [6.201, 2.527, 15.258], [8.696, 3.816, 18.845], [2.24, 2.299, 19.637], [4.25, 0.247, 23.005], [5.619, 0.25, 24.479], [0.416, 5.501, 22.524], [8.387, 1.997, 22.716], [5.619, 7.249, 24.482], [10.47, 8.997, 20.166], [0.416, 8.999, 22.522], [9.89, 8.991, 18.326], [4.883, 1.92, 19.021], [6.916, 5.495, 24.108], [5.666, 8.999, 22.523], [4.56, 7.231, 20.893], [9.983, 3.751, 20.741], [8.061, 3.745, 24.53], [6.078, 1.855, 20.556], [0.955, 10.225, 16.16], [9.633, 2.1, 18.68], [7.628, 9.374, 13.898], [2.659, 8.489, 12.843], [4.928, 4.854, 11.862], [4.106, 9.524, 13.853], [1.414, 10.456, 19.694], [3.28, 0.762, 14.419], [6.881, 6.525, 11.793], [5.769, 9.264, 15.354], [4.285, 0.28, 11.505], [1.836, 5.495, 15.564], [3.104, 5.477, 13.224], [8.228, 7.281, 17.296], [3.202, 8.736, 15.481], [7.53, 7.354, 14.245], [7.134, 0.716, 17.087], [3.359, 0.704, 17.237], [3.307, 7.048, 11.721], [3.182, 6.953, 19.324]]}, "structure_after_r2SCAN": {"cell_angstrom": [10.5, 10.5, 30.0], "elements": "O Si Si O O Si Si O O Si O O Si O O O O O Si O O O O O O O O O Si O O Si O O O Si Si O O O Si O O O Si O O Si O O Si Si Si O Si O O O O Si O O Si Si Si O Si Si O O O O O O Hf O Hf Hf O O O O Hf Hf O Hf O O O O O O Hf Hf O O Hf Hf O O Hf O O Hf Hf O O O O Hf Hf O O Hf O O Hf O O O O O Hf O O Hf O Hf O Hf O O O O Hf O O O Hf O O O O Hf Ra O Zr O O Zr O O O O O Ra O Ra O O Ra O Zr Zr", "tags": "01110100000101101000111101010101000000001111011110100011100101011101100111221122212122111222121122112212222111121121112212121211122222121122112111111111111111111111", "positions_angstrom": [[0.079, 10.281, 7.821], [8.409, 3.114, 11.751], [7.884, 5.825, 10.821], [0.802, 3.41, 9.95], [1.404, 2.57, 7.617], [7.016, 3.468, 9.207], [5.028, 10.358, 7.185], [2.867, 2.865, 5.507], [10.083, 4.404, 7.84], [9.795, 4.608, 6.229], [2.537, 8.238, 8.589], [8.051, 2.719, 10.208], [1.362, 2.436, 5.995], [8.781, 9.039, 12.193], [6.343, 8.806, 18.013], [9.0, 10.304, 5.662], [1.742, 6.686, 10.418], [5.268, 10.115, 8.764], [1.043, 3.939, 8.417], [8.203, 4.44, 5.878], [8.506, 9.381, 9.578], [5.089, 7.592, 13.189], [4.05, 4.232, 14.958], [2.927, 0.302, 9.561], [4.459, 1.349, 6.881], [1.557, 1.319, 11.591], [0.972, 0.906, 5.605], [5.998, 5.167, 13.991], [0.024, 10.211, 6.183], [3.333, 2.814, 10.767], [4.045, 9.175, 6.652], [6.142, 1.966, 13.714], [6.815, 3.069, 7.661], [0.403, 8.743, 5.662], [2.076, 5.134, 8.022], [9.358, 0.05, 8.873], [3.682, 5.298, 8.244], [0.218, 3.483, 5.468], [10.279, 6.094, 5.779], [7.656, 1.917, 5.542], [6.384, 6.628, 13.29], [5.778, 6.404, 16.445], [8.537, 4.721, 11.815], [6.182, 0.361, 13.5], [0.621, 7.326, 6.402], [4.046, 5.224, 9.815], [7.385, 2.568, 12.862], [4.243, 9.877, 10.011], [4.328, 8.37, 10.514], [2.228, 7.192, 6.191], [3.013, 1.238, 10.908], [4.264, 2.882, 6.353], [7.805, 0.562, 6.407], [8.265, 0.832, 7.952], [0.342, 2.088, 10.825], [5.595, 2.962, 9.747], [7.27, 5.068, 9.502], [6.435, 10.212, 6.403], [4.238, 3.925, 7.61], [4.54, 3.833, 10.542], [4.31, 6.599, 7.49], [0.322, 8.746, 10.297], [3.308, 7.849, 7.2], [4.568, 4.38, 13.34], [1.154, 7.728, 9.316], [10.045, 1.012, 9.958], [7.058, 3.302, 6.09], [9.256, 8.522, 10.741], [8.976, 6.941, 10.457], [5.545, 3.432, 5.473], [0.199, 7.421, 7.987], [9.878, 2.532, 12.055], [9.786, 0.152, 20.852], [7.238, 3.598, 20.091], [4.385, 3.612, 22.937], [0.503, 3.614, 24.412], [5.944, 8.828, 20.008], [3.351, 0.345, 19.052], [5.8, 5.367, 22.454], [3.27, 5.362, 22.649], [2.945, 0.11, 24.46], [8.769, 9.843, 15.228], [7.048, 1.861, 24.038], [0.451, 5.593, 20.294], [8.522, 5.362, 22.65], [7.049, 8.86, 24.038], [4.724, 3.575, 20.862], [1.708, 2.819, 15.67], [9.724, 7.106, 20.848], [8.194, 7.11, 24.461], [5.754, 3.615, 24.41], [5.798, 1.864, 22.452], [5.807, 4.445, 16.184], [1.8, 8.859, 24.039], [4.032, 8.842, 18.823], [3.209, 6.77, 17.294], [1.799, 5.36, 24.04], [4.386, 7.112, 22.939], [2.267, 4.953, 19.56], [4.875, 5.329, 18.939], [1.799, 1.861, 24.038], [0.503, 0.114, 24.411], [7.07, 7.088, 19.969], [9.636, 3.612, 22.938], [9.635, 7.113, 22.938], [0.503, 7.116, 24.414], [0.548, 1.865, 22.454], [4.698, 2.648, 13.322], [1.483, 7.392, 19.863], [3.479, 2.232, 15.592], [6.123, 5.45, 20.434], [3.272, 8.861, 22.65], [7.537, 4.092, 17.27], [0.437, 1.664, 20.205], [8.195, 0.11, 24.46], [4.328, 3.511, 17.183], [3.737, 3.558, 19.096], [4.587, 0.124, 20.797], [2.944, 7.108, 24.462], [3.271, 1.863, 22.648], [9.893, 5.323, 18.599], [8.521, 8.862, 22.65], [4.779, 8.125, 16.738], [2.945, 3.611, 24.463], [7.056, 0.064, 20.014], [9.635, 0.112, 22.936], [6.222, 2.426, 15.296], [8.793, 3.707, 18.787], [2.339, 2.174, 19.644], [4.384, 0.112, 22.937], [5.753, 0.116, 24.41], [0.55, 5.366, 22.455], [8.521, 1.863, 22.648], [5.752, 7.115, 24.413], [10.534, 8.892, 20.033], [0.55, 8.865, 22.454], [9.81, 8.958, 18.284], [4.973, 1.79, 18.904], [7.05, 5.36, 24.039], [5.8, 8.865, 22.455], [4.641, 7.105, 20.814], [10.07, 3.623, 20.681], [8.195, 3.61, 24.462], [6.124, 1.725, 20.47], [0.958, 10.422, 15.844], [9.752, 2.002, 18.571], [7.595, 9.307, 13.856], [2.625, 8.431, 12.851], [5.259, 4.438, 11.82], [4.112, 9.454, 13.901], [1.471, 10.342, 19.573], [3.219, 0.646, 14.391], [6.778, 6.568, 11.717], [5.805, 9.156, 15.303], [4.26, 0.294, 11.482], [1.877, 5.577, 15.26], [3.278, 5.36, 12.926], [8.316, 7.175, 17.142], [3.239, 8.658, 15.514], [7.578, 7.278, 14.166], [7.394, 0.589, 17.152], [3.252, 0.812, 17.152], [3.295, 7.071, 11.676], [3.272, 6.806, 19.216]]}, "run_times": ["melt and quench of 2 cells with the learned potential PET-MAD, 64 runs (164 atoms): 1,951 to 5,797 s each on 4 vCPUs (AMD EPYC, Intel Xeon).", "r²SCAN relaxation, 128 runs (164 atoms): 260 to 1,866 s each on 16 vCPUs (AMD EPYC, Intel Xeon).", "HSE06 single point, 4 runs (164 atoms): 632 to 1,075 s each on 16 vCPUs (AMD EPYC, Intel Xeon)."]}